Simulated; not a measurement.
{"formula": "C2H4Cl2HgN4", "space_group": "P2_1/c", "property": "orbital make-up of the electronic states", "method": {"name": "r²SCAN+rVV10, with Löwdin's projections of the states", "program": "our DFT code", "known_error": "In our tests on 61 crystals, our DFT code and VASP agreed within 0.05 eV on a centre and 1 point on a share nine times in ten, but another choice of orbitals often changes a share by 10 to 60% of itself, and typically moves a centre by 0.1 eV, or by 0.3 for an early metal's d and 0.7 for a metal's p."}, "notes": ["Our DFT code projects the states on free atoms' orbitals, made orthogonal by Löwdin's method, and our own script averages over energy, so counts and shares are approximate.", "A shell's centre is the mean energy of the middle 80% of its filled states, over all its element's atoms, and its marks are the means around their 10% and 90% points. Its count includes its share of the bonds, so a formally empty shell has one too.", "Energies are from the valence-band top, and states are counted down to −12 eV, or −17 for Hg 5d. A shell may have gaps between its marks, so its centre is a mean and needn't be a level. Weight in a distant band can pull a mark far out, and the centre too.", "The shares of the highest filled and the lowest empty state are means over any states that are degenerate with them. Those within 0.3 eV can differ, since a flatter band nearby can outweigh that state.", "These states are calculated without spin–orbit coupling, which would split Hg 5d.", "The remaining notes are on the crystal's structure and ground state.", "Another structure of this formula may hold other molecules, as an isomer does, and then isn't a form of the same compound.", "In a crystal of molecules, the gap in r²SCAN+rVV10 was typically 35 to 45% narrower than by G₀W₀ in our tests."], "caution": "Some of these results are doubtful; see the notes after them.", "values": {"filled_shells": {"Hg 5d": {"electrons_per_atom": 9.9, "centre_eV": -5.19, "lower_mark_eV": -6.0, "upper_mark_eV": -3.3}, "C 2p": {"electrons_per_atom": 2.8, "centre_eV": -4.66, "lower_mark_eV": -9.1, "upper_mark_eV": -1.7}, "N 2p": {"electrons_per_atom": 3.3, "centre_eV": -4.63, "lower_mark_eV": -10.5, "upper_mark_eV": -1.3}, "H 1s": {"electrons_per_atom": 0.6, "centre_eV": -5.28, "lower_mark_eV": -10.0, "upper_mark_eV": -2.6}, "Cl 3p": {"electrons_per_atom": 5.6, "centre_eV": -1.52, "lower_mark_eV": -4.1, "upper_mark_eV": -0.4}}, "shares_within_0.3_eV_of_the_valence_band_top_percent": {"Cl 3p": 79, "Hg 5d": 12, "N 2p": 4, "the rest": 4}, "shares_within_0.3_eV_of_the_conduction_band_bottom_percent": {"Cl 3p": 33, "Hg 5d": 4, "N 2p": 2, "H 1s": 1, "the rest": 60}, "shares_of_the_highest_filled_state_percent": {"Cl 3p": 79, "Hg 5d": 12, "N 2p": 5, "the rest": 4}, "shares_of_the_lowest_empty_state_percent": {"Cl 3p": 32, "Hg 5d": 4, "H 1s": 2, "N 2p": 1, "the rest": 61}}, "structure": {"cell": {"a": 3.874, "b": 19.867, "c": 9.636, "beta": 108.92}, "sites": [["Hg", "4e", 0.1439, 0.059, 0.3576], ["C", "4e", 0.0131, 0.6297, 0.5505], ["C", "4e", 0.1201, 0.1771, 0.0731], ["N", "4e", 0.1261, 0.168, 0.2102], ["N", "4e", 0.2606, 0.2384, 0.0675], ["N", "4e", 0.2736, 0.2241, 0.2846], ["N", "4e", 0.3549, 0.2329, 0.7], ["H", "4e", 0.2226, 0.6529, 0.6427], ["H", "4e", 0.2083, 0.114, 0.9098], ["H", "4e", 0.1229, 0.585, 0.5146], ["H", "4e", 0.2943, 0.2384, 0.4761], ["Cl", "4e", 0.3232, 0.5967, 0.9571], ["Cl", "4e", 0.3913, 0.5137, 0.3108]], "relaxed_in": "r²SCAN+rVV10", "starting_structure": "a measured one from the Crystallography Open Database"}, "ground_state": {"method": "r²SCAN+rVV10", "program": "our DFT code", "energy_above_hull_meV_per_atom": 272, "magnetic_order": "none"}, "notes_on_the_results": {"notes": ["What a shell has below the lowest energy that is counted, as in the 2s bands of N, O and F, is left out, so its count can be short. That limit may run through a band here, so the marks and centres of N 2p and H 1s may depend on it.", "The rest of the states lies in shells that aren't named, such as most elements' outer s, or in no orbital, as between the atoms. At the conduction-band bottom it is so large that the named shells are a poor description. Most metals' empty p shells aren't projected on, so their neighbours' counts and shares take in part of that weight.", "The remaining notes are on the crystal's structure and ground state.", "Its volume ends 5% smaller than in the measured structure from which it began. The calculation leaves out thermal and zero-point expansion.", "Another structure of this formula, one from the Materials Project in space group P1, lies 121 meV per atom below the crystal."]}, "run_times": {"this_property": ["Our DFT code, r²SCAN+rVV10 single point with density of states (52 atoms, 63 k-points, 252-point k-mesh for the density of states): 2.5 min on 16 vCPUs (Intel Xeon)."]}}